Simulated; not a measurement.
{"formula": "TbRh2B2C", "space_group": "I4/mmm", "property": "plasma frequency and Fermi velocity", "method": {"name": "r²SCAN", "program": "Our DFT code and BoltzTraP2 26.3.1", "known_error": "In our tests on 28 metals, its plasma frequencies missed the measured ones by 13% in the median and were mostly too high, most of all in the magnets Fe and FeSn, at 1.7 and 2.6 times the measured."}, "notes": ["BoltzTraP2 interpolated the bands from 264 irreducible k-points. The sums over the Fermi surface are at 300 K, without spin–orbit coupling. The plasma frequency is Drude's, unscreened. All electrons are taken to have one mean free path λ, which isn't calculated. Correlations that make electrons heavier are left out.", "The remaining notes are on the crystal's structure and ground state.", "Tb is calculated as trivalent, with its 4f electrons held in the core, so their moment and levels are left out. Its PAW file is pslibrary's, regenerated with an added f projector that was set by agreement with VASP."], "structure": {"cell": {"a": 3.776, "c": 10.315}, "sites": [["Tb", "2a", 0, 0, 0], ["Rh", "4d", 0, 0.5, 0.25], ["B", "4e", 0, 0, 0.3553], ["C", "2b", 0, 0, 0.5]], "relaxed_in": "r²SCAN", "starting_structure": "a calculated one from the Materials Project"}, "values": {"plasma_frequency_eV": 4.65, "rms_fermi_velocity_1e5_m_per_s": 5.41, "resistivity_times_mean_free_path_1e-16_ohm_m2": 13.6, "lowest_plasma_frequency_eV": 4.34, "highest_plasma_frequency_eV": 4.8, "resistivity_times_mean_free_path_along_best_axis_1e-16_ohm_m2": 12.9, "resistivity_times_mean_free_path_along_worst_axis_1e-16_ohm_m2": 15.3}, "ground_state": {"method": "r²SCAN", "program": "our DFT code", "energy_above_hull_meV_per_atom": 0, "magnetic_order_without_4f_moments": "none"}, "notes_on_the_results": {"notes": ["The plasma frequency is 4.80 eV in the ab plane and 4.34 along c, with a root mean square of 4.65. On their own k-mesh, these sums have 0.35 states per eV and atom at the Fermi level.", "The resistivity times λ is 12.9 × 10⁻¹⁶ Ω m² in the ab plane and 15.3 along c, with a harmonic mean of 13.6."]}, "run_times": {"this_property": ["Our DFT code, r²SCAN single point with band energies, 3 runs (6 atoms, 576 k-points): from 8 s (bands at 100 k-points) to 14 s (bands at 320 k-points) on 4 vCPUs (AMD EPYC), summing to 33 s.", "BoltzTraP2, band interpolation and Boltzmann transport, 2 runs (6 atoms, 5 bands): 7 s (100 irreducible k-points) and 8 s (264 irreducible k-points) on 4 vCPUs (AMD EPYC).", "Together these used 3.2 vCPU-minutes."]}}